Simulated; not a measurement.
{"formula": "Ba2BiFeS5", "space_group": "Pnma", "property": "relaxed structure and ground state", "method": {"name": "r²SCAN", "program": "VASP 6.6.1", "in_general": "The crystal is relaxed with density functional theory in VASP, a plane-wave PAW code, using r²SCAN, a meta-GGA functional, with spin. DFT starts from a learned potential's guess (PET-MAD or PET-OMat) where that lies near the starting structure, and from the starting structure too where the guess goes far. A few collinear magnetic orders are tried wherever a moment survives, and the relaxation keeps the starting symmetry unless such an order lowers it. All this is at 0 K, for perfectly ordered crystals, without zero-point energy, spin–orbit coupling, a Hubbard U or long-range dispersion forces. VASP gives the energies, forces and stresses, and our own optimiser moves the atoms and the cell, with the stress corrected for the finite cutoff.", "caveats": ["Spin–orbit coupling, which is left out, may narrow or close this gap. In our tests on 266 insulators with bismuth, pooled over methods from PBE and r²SCAN to hybrids and G₀W₀, it took 0.45 eV off the gap in the median, and up to 1.7."]}, "structure": {"cell": {"a": 12.204, "b": 8.914, "c": 8.983}, "sites": [["Ba", "8d", 0.1769, 0.0086, 0.1159], ["Bi", "4c", 0.484, 0.25, 0.9678], ["Fe", "4c", 0.4043, 0.25, 0.3249], ["S", "4c", 0.0038, 0.25, 0.9708], ["S", "4c", 0.2258, 0.25, 0.381], ["S", "4c", 0.2873, 0.25, 0.8722], ["S", "8d", 0.0556, 0.5469, 0.6805]], "relaxed_in": "r²SCAN", "starting_structure": "a measured one from the Crystallography Open Database", "before_relaxation": {"space_group": "Pnma", "cell": {"a": 12.121, "b": 8.913, "c": 8.837}, "sites": [["Ba", "8d", 0.1774, 0.0089, 0.1166], ["Bi", "4c", 0.4827, 0.25, 0.9673], ["Fe", "4c", 0.4052, 0.25, 0.3279], ["S", "4c", 0.0054, 0.25, 0.963], ["S", "4c", 0.2249, 0.25, 0.3835], ["S", "4c", 0.2854, 0.25, 0.8737], ["S", "8d", 0.0552, 0.5457, 0.6815]]}}, "values": {"volume_Å3_per_atom": 27.15, "density_g_per_cm3": 4.76, "formation_energy_eV_per_atom": -1.439, "cohesive_energy_eV_per_atom": 4.29, "band_gap_eV": 1.39, "least_direct_gap_eV": 1.4, "magnetic_order": "antiferromagnetic", "net_spin_moment_μB_per_formula_unit": 0.0, "largest_atomic_spin_moment_μB": 3.49}, "measured": ["Measured at an unlisted temperature: a = 12.121 Å, b = 8.913 Å and c = 8.837 Å (Geng et al., Inorganic Chemistry, 2011; COD 4324723). The relaxed volume is 2.4% larger. In the measured cell, the relaxed fractional coordinates put every atom within 0.08 Å of its measured place."], "notes_on_the_results": {"notes": ["Relaxed Ba₂BiFeS₅: space group Pnma, 36 atoms in the primitive cell, 27.15 Å³ per atom, 4.76 g/cm³", "Neighbours: Ba has 8 S at 3.26 to 3.39 Å. Bi has 6 S (3 at 2.55 to 2.68 and 3 at 3.09 to 3.25 Å). Fe has 4 S (1 at 2.20, 1 at 2.24 and 2 at 2.28 Å) [FeS₄ tetrahedron]. S1 has 1 Fe at 2.20 Å and 4 Ba at 3.28 Å. S2 has 1 Fe at 2.24 Å, 1 Bi at 3.25 Å and 4 Ba (2 at 3.26 and 2 at 3.34 Å). S3 has 1 Bi at 2.55 Å and 4 Ba (2 at 3.29 and 2 at 3.35 Å). S4 has 1 Fe at 2.28 Å, 2 Bi at 2.68 and 3.09 Å and 2 Ba at 3.33 and 3.39 Å. The shortest Bi–Fe distance is 3.35 Å and Ba–Fe 3.62 Å.", "Formation energy: −1.439 eV per atom, from bcc Ba (space group Im-3m), rhombohedral Bi (space group R-3m), ferromagnetic bcc Fe (space group Im-3m) and orthorhombic S₈ (space group Fddd).", "Magnetism: antiferromagnetic, with no net moment. Spins are opposed in all of the Fe–Fe pairs at 5.93 Å and in half at 6.25 Å. The moments within atomic spheres, whose radii are about 0.4 of each atom's shortest bond and so grow with it, are Fe ±3.49, S1 ±0.18, S2 ±0.15, S4 ±0.13 μB.", "This is the lowest state found from ten collinear starts. On the structure relaxed from parallel spins, rougher runs with fewer k-points give the states these energies in meV per Fe, by the share of Fe–Fe pairs that are opposed: this order (all at 5.93 Å and half at 6.25 Å), −13.6; half at 5.93 Å and half at 6.25 Å, −12.2; half at 5.93 Å and none at 6.25 Å, −6.5; half at 5.93 Å and all at 6.25 Å, −6.5; parallel, 0. With the full k-points, and relaxed only where that promised a gain, this state lies 11.8 meV per Fe below parallel spins. Relaxing this order promised next to no gain, so its structure is the one to which the parallel start relaxed. The list leaves out further states, from −5.6 up.", "Band gap (r²SCAN): 1.39 eV, indirect. The least direct gap is 1.40 eV. That is in the zone of the magnetic cell, which is twice as large as the crystal's primitive cell and folds its bands. Spin–orbit coupling, which is left out, may narrow or close this gap. In our tests on 266 insulators with bismuth, pooled over methods from PBE and r²SCAN to hybrids and G₀W₀, it took 0.45 eV off the gap in the median, and up to 1.7."]}, "run_times": {"this_calculation": ["The learned potential PET-OMat, first guess at the structure, which DFT may not use (36 atoms): 11 s on 4 vCPUs (AMD EPYC).", "VASP, r²SCAN single point, 12 runs (spin-polarised): from 7.8 min (36 atoms, 4 k-points, light settings) to 49 min (72 atoms, 2 k-points, light settings) on 16 vCPUs, summing to 6.1 h.", "VASP, r²SCAN single point (36 atoms, 4 k-points, light settings): 15 min on 4 vCPUs (Intel Xeon).", "VASP, r²SCAN single point (72 atoms, 12 k-points, spin-polarised): 3.5 h on 32 vCPUs (AMD EPYC).", "The learned potential PET-OMat, finite-difference Hessian to precondition DFT's relaxation (36 atoms): 11 s on 4 vCPUs (AMD EPYC).", "VASP, r²SCAN relaxation (36 atoms, 8 k-points, spin-polarised, 5 steps): 90 min on 16 vCPUs (AMD EPYC).", "VASP, r²SCAN single point with band energies (72 atoms, 12 k-points, bands at 78 k-points, spin-polarised): 9.3 h on 32 vCPUs (Intel Xeon).", "Together these used 532 vCPU-hours."]}}